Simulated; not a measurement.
{"formula": "Na2PaMoO6", "space_group": "C2/m", "property": "band gap", "method": {"name": "HSE06, without phonons or spin–orbit coupling", "program": "dft", "known_error": "In our one test on a magnet of a 4d or 5d metal HSE06's gap was about 2 eV wider than the measured one, and in 44 magnetic insulators of 3d metals it missed by 0.7 eV on average."}, "notes": ["Whether the gap is direct is judged in the zone of the magnetic cell, which is twice as large as the crystal's primitive cell and folds its bands.", "Spin–orbit coupling, which is left out, may narrow this gap, as it does those of UO₃'s forms by 0.4 to 1.0 eV (Wei et al., 2025).", "Without it, HSE06's gaps for four of those are 0.3 to 1.3 eV wider than the measured ones.", "An atomic sphere holds only a third to three quarters of a 4d or 5d ion's spin.", "The remaining notes are on the crystal's structure and ground state.", "Few compounds of Pa have been made, so a missing competing phase is likelier than usual.", "r²SCAN can choose the wrong magnetic order, or give one to a crystal that really has none."], "caution": "Some of these results are doubtful; see the notes after them.", "structure": {"cell": {"a": 9.78, "b": 5.793, "c": 5.642, "beta": 125.21}, "sites": [["Na", "4i", 0.2521, 0, 0.7767], ["Pa", "2a", 0, 0, 0], ["Mo", "2d", 0, 0.5, 0.5], ["O", "4i", 0.2742, 0, 0.3772], ["O", "8j", 0.055, 0.257, 0.7965]], "relaxed_in": "r²SCAN", "starting_structure": "a calculated one from the Alexandria database"}, "values": {"band_gap_eV": 1.69, "gap_type": "indirect", "least_direct_gap_eV": 1.76, "band_gap_with_spin_orbit_eV": null, "sizes_of_the_largest_moments_within_atomic_spheres_μB": {"Mo": 0.5}}, "ground_state": {"method": "r²SCAN", "program": "dft", "energy_above_hull_meV_per_atom": 116, "band_gap_eV": 0.46, "band_gap_with_spin_orbit_eV": 0.44, "magnetic_order": "antiferromagnetic"}, "notes_on_the_results": {"notes": ["HSE06 can hold up moments and open a false gap in a compound of a 4d or 5d metal that is really a metal, as many ruthenates and molybdates are.", "HSE06 with spin–orbit coupling isn't set up here for magnets. The change that the coupling makes in r²SCAN would leave a gap of 1.68 eV, but what it does to this partly filled shell there needn't hold in HSE06."]}, "run_times": {"this_property": ["HSE06 single point with band energies (20 atoms, 36 k-points, bands at 8 k-points, spin-polarised): 5.6 min on 16 vCPUs (Intel Xeon)."]}}